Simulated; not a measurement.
{"formula": "K2SrPbCl6", "space_group": "P2_1/c", "property": "Bader charges", "method": {"name": "r²SCAN+rVV10, with Bader's analysis of the density", "program": "our DFT code", "known_error": "In our tests on over 100 crystals, our DFT code's and VASP's mean charges of an element differed by 0.01 e in the median, and by about 0.3 e at most, in perchlorates, where our DFT code's match a calculation with all the electrons."}, "notes": ["A Bader charge is not an oxidation state: in a salt it's usually smaller, and in an alloy it also counts how the atoms share the space.", "Our own script averages the atoms' charges, and gives any maximum of the density on a bond between two like atoms of a non-metal or metalloid to those atoms.", "The values leave out spin–orbit coupling.", "The remaining notes are on the crystal's structure and ground state.", "Without spin–orbit coupling, the gap in r²SCAN+rVV10 of a halide of Tl or Pb is typically about 10% too narrow.", "With spin–orbit coupling a gap in r²SCAN+rVV10 is usually too narrow, so it needn't be nearer the real one than the gap without."], "structure": {"cell": {"a": 7.3, "b": 7.916, "c": 12.841, "beta": 124.05}, "sites": [["K", "4e", 0.2841, 0.0861, 0.7513], ["Sr", "2a", 0, 0, 0], ["Pb", "2d", 0.5, 0, 0.5], ["Cl", "4e", 0.1133, 0.0534, 0.2504], ["Cl", "4e", 0.2506, 0.6927, 0.0694], ["Cl", "4e", 0.3852, 0.1904, 0.0676]], "relaxed_in": "r²SCAN+rVV10", "starting_structure": "a calculated one from the Alexandria database"}, "values": {"mean_charges_e": {"K": 0.87, "Sr": 1.62, "Pb": 1.34, "Cl": -0.78}, "mean_basin_volumes_Å3": {"K": 21.8, "Sr": 18.5, "Pb": 23.9, "Cl": 36.8}}, "ground_state": {"method": "r²SCAN+rVV10", "program": "our DFT code", "energy_above_hull_meV_per_atom": 40, "magnetic_order": "none"}, "run_times": {"this_property": ["Our DFT code, r²SCAN+rVV10 single point with Bader charges (20 atoms, 72 k-points): 19 s on 16 vCPUs (Intel Xeon)."]}}